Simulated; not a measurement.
{"formula": "BaNbO3", "space_group": "P6_3/mmc", "property": "relaxed structure and formation energy", "method": {"name": "r²SCAN", "program": "dft", "known_error": "On oxides and halides in our tests, it missed measured formation enthalpies by 0.07 eV per atom and volumes by 1% on average. Its competing phases and elements may have used one too. Put on one zero, their energies agreed within 0.13 meV per atom in nine of ten, but about one magnetic run in fifty ended in another state."}, "notes": ["A learned potential took the relaxation's first steps, and DFT finished it. No distortion of lower symmetry was looked for, except any that an order of spins or orbitals brings, so the crystal may be unstable against one.", "The hull is built from a list of measured and predicted phases of these elements, in the same method. Most of those were relaxed by a learned potential and then loosely by DFT, which in a few left the potential's cell as it was.", "In our tests the cohesive energies of 22 transition metals missed by 0.4 eV per atom on average, and a compound carries its elements' errors in proportion.", "A label such as Ba1 counts that element's sites, in the structure's order.", "The formation energy is relative to bcc Ba, bcc Nb and O₂ molecules."], "caution": "Some of these results are doubtful; see the notes after them.", "values": {"formation_energy_eV_per_atom": -3.037, "energy_above_hull_meV_per_atom": 79, "cohesive_energy_eV_per_atom": 6.44, "band_gap_eV": 0.1, "gap_is_direct": true, "least_direct_gap_eV": 0.1, "density_g_per_cm3": 6.35, "volume_Å3_per_atom": 14.56, "magnetic_order": "none", "dimensions_of_bonding": 3, "is_polar": false, "nearest_neighbours_Å": {"Nb–O": 2.06, "Ba–O": 2.92}, "neighbours": {"Ba1": "12 O (6 at 2.96 and 6 at 2.99 Å) [BaO₁₂ cuboctahedron]", "Ba2": "12 O (6 at 2.92 and 6 at 2.99 Å) [BaO₁₂ anticuboctahedron]", "Nb": "6 O at 2.06 Å and 1 Nb at 2.47 Å [NbO₆ octahedron]", "O1": "2 Nb at 2.06 Å (180° apart) and 4 Ba (2 at 2.92 and 2 at 2.99 Å)", "O2": "2 Nb at 2.06 Å (74° apart) and 4 Ba (2 at 2.96 and 2 at 2.99 Å)"}, "shortest_distances_of_other_pairs_Å": {"Ba–Nb": 3.47}, "lowest_mixture_of_other_formulas": [{"formula": "Ba13Nb14O42", "space_group": "P-1", "share_of_atoms": 0.726, "formation_energy_eV_per_atom": -3.122, "structure_is_from": "the Materials Project"}, {"formula": "Ba4Nb3O10", "space_group": "I4/mmm", "share_of_atoms": 0.268, "formation_energy_eV_per_atom": -3.081, "structure_is_from": "Alexandria"}, {"formula": "Nb", "share_of_atoms": 0.005}], "energy_above_that_mixture_meV_per_atom": 57}, "measured": ["Measured on BaNbO3 (Pm-3m): volume 13.18 Å³/atom (diffraction)."], "structure": {"cell": {"a": 5.976, "c": 9.415}, "sites": [["Ba", "2a", 0, 0, 0], ["Ba", "2c", "1/3", "2/3", 0.25], ["Nb", "4f", "1/3", "2/3", 0.6188], ["O", "6g", 0.5, 0, 0], ["O", "6h", 0.8264, 0.6528, 0.25]], "relaxed_in": "r²SCAN", "before_relaxation": {"source": "a calculated one from the Open Quantum Materials Database", "space_group": "P6_3/mmc", "cell": {"a": 5.922, "c": 9.543}, "sites": [["Ba", "2a", 0, 0, 0], ["Ba", "2c", "1/3", "2/3", 0.25], ["Nb", "4f", "1/3", "2/3", 0.6179], ["O", "6g", 0.5, 0, 0], ["O", "6h", 0.8296, 0.6592, 0.25]]}}, "notes_on_the_results": {"notes": ["With a gap as narrow as this crystal's, r²SCAN can put the wrong valley lowest, as it does in Ge.", "Through its 12 O, Ba1 shares faces with 8 Ba and 6 Nb, and corners with 6 Ba and 6 Nb. Through its 12 O, Ba2 shares faces with 6 Ba and 8 Nb, and corners with 12 Ba. Through its 6 O, Nb shares faces with 7 Ba and 1 Nb, and corners with 3 Ba and 3 Nb (Nb–O–Nb 180°).", "The crystal lies 79 meV per atom above another structure of this formula, one from the Materials Project in space group Pm-3m. That structure has a formation energy of −3.116 eV per atom and 13.8 Å³ per atom, and is listed with 5 atoms in its primitive cell. On its own mesh of k-points, that structure's gap is zero in r²SCAN. The Materials Project or the COD lists a sample in that space group.", "No lower state came from starting with parallel or opposed spins.", "The band gap is direct, at Γ.", "In r²SCAN, a gap as narrow as this crystal's is often half the real one, or less."]}, "run_times": {"relaxation_and_ground_state": ["The learned potential PET-MAD, first guess at the structure, which DFT may not use (20 atoms): 11 s on 4 vCPUs (Intel Xeon).", "r²SCAN single point, 6 runs (20 atoms): from 9 s (75 k-points, light settings) to 23 s (75 k-points, spin-polarised, light settings) on 4 vCPUs (AMD EPYC), summing to 1.7 min.", "r²SCAN relaxation (20 atoms, 196 k-points, 6 steps): 15 s on 16 vCPUs (AMD EPYC).", "r²SCAN single point with band energies (20 atoms, 108 k-points, bands at 60 k-points): 11 s on 16 vCPUs (AMD EPYC).", "r²SCAN single point with band energies (20 atoms, 108 k-points, bands at 3 k-points): 16 s on 4 vCPUs (AMD EPYC).", "Together these used 16 vCPU-minutes."]}}